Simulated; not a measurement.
{"formula": "Ca3NiGa3", "space_group": "C2/m", "property": "electric field gradients and quadrupole couplings", "method": {"name": "r²SCAN", "program": "dft", "known_error": "In our tests on 74 crystals, 83 quadrupole couplings of various elements lay typically 10% from the measured ones, and within 25% four times in five, though small ones can be far off."}, "notes": ["The gradients are for atoms at rest. Vzz is the tensor's principal value of largest size. A coupling is the size of eQVzz/h, for the isotope's tabulated quadrupole moment Q (Stone, IAEA, INDC(NDS)-0833, 2021). A site's number counts its element's sites in the structure's order."], "caution": "Some of these results are doubtful; see the notes after them.", "structure": {"cell": {"a": 11.136, "b": 4.157, "c": 14.742, "beta": 109.6}, "sites": [["Ca", "4i", 0.0174, 0, 0.388], ["Ca", "4i", 0.1095, 0, 0.9211], ["Ca", "4i", 0.2485, 0, 0.2363], ["Ni", "4i", 0.2697, 0, 0.6091], ["Ga", "4i", 0.3196, 0, 0.458], ["Ga", "4i", 0.3962, 0, 0.921], ["Ga", "4i", 0.4529, 0, 0.7587]], "relaxed_in": "r²SCAN", "starting_structure": "a calculated one from the Alexandria database"}, "values": {"sites": {"Ca1": {"Vzz_1e21_V_per_m2": -1.27, "asymmetry": 0.76, "isotope": "43Ca", "quadrupole_coupling_size_MHz": 1.25, "highest_NQR_line_MHz": 0.251}, "Ca2": {"Vzz_1e21_V_per_m2": 1.12, "asymmetry": 0.84, "isotope": "43Ca", "quadrupole_coupling_size_MHz": 1.11, "highest_NQR_line_MHz": 0.219}, "Ca3": {"Vzz_1e21_V_per_m2": -1.09, "asymmetry": 0.06, "isotope": "43Ca", "quadrupole_coupling_size_MHz": 1.08, "highest_NQR_line_MHz": 0.23}, "Ni": {"Vzz_1e21_V_per_m2": null}, "Ga1": {"Vzz_1e21_V_per_m2": 5.67, "asymmetry": 0.96, "Vzz_axis": "at 67° to its shortest bond (to Ni)", "isotope": "69Ga", "quadrupole_coupling_size_MHz": 23.5, "highest_NQR_line_MHz": 13.4}, "Ga2": {"Vzz_1e21_V_per_m2": 5.29, "asymmetry": 0.3, "Vzz_axis": "along b", "isotope": "69Ga", "quadrupole_coupling_size_MHz": 21.9, "highest_NQR_line_MHz": 11.1}, "Ga3": {"Vzz_1e21_V_per_m2": 7.26, "asymmetry": 0.53, "Vzz_axis": "along b", "isotope": "69Ga", "quadrupole_coupling_size_MHz": 30.0, "highest_NQR_line_MHz": 15.7}}}, "ground_state": {"method": "r²SCAN", "program": "dft", "energy_above_hull_meV_per_atom": 36, "magnetic_order": "none"}, "notes_on_the_results": {"notes": ["In 10²¹ V/m², Vzz comes out as −1.05 (asymmetry 0.28) at Ni. That isn't given as a value, since it changes much with the k-points.", "At Ga1, a coarser mesh of k-points changes the gradient by 6%.", "By Löwdin's projections, Ga1's p orbital along the axis of Vzz holds 0.78 electrons, and the two across it 0.85 each on average; Ga2's p orbital along the axis of Vzz holds 0.82 electrons, and the two across it 0.86 each on average; Ga3's p orbital along the axis of Vzz holds 0.80 electrons, and the two across it 0.90 each on average. These counts move charge from anions to cations, so they compare only between sites with like neighbours, and to about 0.03 electron. In our tests an imbalance of under 0.2 electron followed the gradient poorly.", "At Ca1, Ca2 and Ca3, a coarser mesh of k-points may change the gradient by up to a quarter, or by 0.04 × 10²¹ V/m² where it is small.", "Where the asymmetry is near 1, Vzz's sign and axis say little."]}, "run_times": {"this_property": ["r²SCAN single point with electric field gradients, 2 runs (14 atoms): 20 s (288 k-points) and 38 s (735 k-points) on 16 vCPUs (AMD EPYC).", "r²SCAN single point (14 atoms, 288 k-points): 24 s on 16 vCPUs (AMD EPYC).", "Together these used 22 vCPU-minutes."]}}